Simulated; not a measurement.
{"formula": "ScZr2Sn", "space_group": "P4/mmm", "property": "magnetic ground state among collinear orders", "method": {"name": "r²SCAN", "program": "dft", "known_error": "On metals with no moment on V to Ni or in an f shell in our tests, it told rightly whether a magnet has a net moment or is an antiferromagnet in 4 of 7, gave moments to 7 of 18 that have no magnetic order, and made weak magnets' moments several times too large. Its competing phases and elements may have used any of our builds. Put on one zero, their energies agreed within 0.13 meV per atom in nine of ten, but about one magnetic run in fifty ended in another state."}, "notes": ["The moments are spins alone, and a site's is that within a sphere whose radius is about 0.4 of its atom's shortest bond.", "The values with spin–orbit coupling rest on a further run, with no atom moved and the spins started along c. All the others leave it out."], "caution": "Some of these results are doubtful; see the notes after them.", "values": {"magnetic_order": "antiferromagnetic", "kind_of_order_is_decided_in_this_method": false, "net_moment_μB_per_formula_unit": 0.0, "site_moments_μB": {"Zr": [0.22, -0.22]}, "with_spin_orbit": {"sizes_of_spin_moments_μB": {"Zr": 0.22}}, "without_it_on_the_same_k_points": {"sizes_of_spin_moments_μB": {"Zr": 0.22}}, "list_of_orders": [{"order": "the ground state's order (spins opposed in all of the Zr–Zr pairs at 3.12 Å)", "energy_meV_per_magnetic_atom": -0.6}, {"order": "no moments", "energy_meV_per_magnetic_atom": 0}]}, "structure": {"cell": {"a": 4.432, "c": 4.549}, "sites": [["Sc", "1a", 0, 0, 0], ["Zr", "2e", 0, 0.5, 0.5], ["Sn", "1c", 0.5, 0.5, 0]], "relaxed_in": "r²SCAN", "starting_structure": "a calculated one from the Alexandria database"}, "ground_state": {"method": "r²SCAN", "program": "dft", "energy_above_hull_meV_per_atom": 72}, "notes_on_the_results": {"notes": ["By their coarse meshes of k-points, the list's energies can be several meV off.", "Another structure of this formula, one from Alexandria in space group Cmcm, lies 62 meV per atom below the crystal.", "The magnetic order is undecided, since the lowest states are too close to rank with confidence. The values are for one of them. Spins are opposed in all of the Zr–Zr pairs at 3.13 Å and in none at 4.43 Å. DFT often gives a metal weak moments that the real one lacks, so this one's may not be real.", "This is the lowest state found from eight collinear starts. The list's distances and energies, per Zr, are from rougher runs with fewer k-points, on the structure relaxed from parallel spins. With the two compared states relaxed and with the full k-points, this state lies 1.2 meV per Zr below the state without moments."]}}